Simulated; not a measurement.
{"formula": "TaPCl10", "space_group": "P-1", "property": "effective masses", "method": {"name": "r²SCAN+rVV10 without spin–orbit coupling or phonons, as the bare bands' conductivity masses, averaged over each edge's carriers at 300 K", "program": "The DFT code and BoltzTraP2 26.3.1"}, "notes": ["A carrier's mass is the harmonic mean over directions.", "The distance to the next band is the least at one k-point, among the states within 0.1 eV of the edge.", "Spin–orbit coupling on its heavy atoms can change the masses markedly.", "Coordinates of k are in the reciprocal axes of the conventional cell.", "The remaining notes are on the crystal's structure and ground state.", "In a crystal of molecules, the gap in r²SCAN+rVV10 was typically 35 to 45% narrower than by G₀W₀ in our tests."], "caution": "Some of these results are doubtful; see the notes after them.", "structure": {"cell": {"a": 6.781, "b": 7.129, "c": 13.305, "alpha": 89.87, "beta": 87.83, "gamma": 105.67}, "sites": [["Ta", "1a", 0, 0, 0], ["Ta", "1b", 0, 0, 0.5], ["P", "2i", 0.3731, 0.5914, 0.2397], ["Cl", "2i", 0.0886, 0.007, 0.3277], ["Cl", "2i", 0.1202, 0.2783, 0.8948], ["Cl", "2i", 0.1068, 0.5206, 0.3104], ["Cl", "2i", 0.1352, 0.8115, 0.8847], ["Cl", "2i", 0.2445, 0.3024, 0.5197], ["Cl", "2i", 0.2494, 0.8336, 0.5354], ["Cl", "2i", 0.3136, 0.0814, 0.0808], ["Cl", "2i", 0.3364, 0.5858, 0.0954], ["Cl", "2i", 0.476, 0.5946, 0.7236], ["Cl", "2i", 0.4732, 0.1503, 0.7204]], "relaxed_in": "r²SCAN+rVV10", "starting_structure": "a measured one from the Crystallography Open Database"}, "values": {"electron_mass_mₑ": 1.9, "electron_masses_by_direction_mₑ": {"at 14° from b": 1.1, "at 25° from the normal to the bc plane": 2.2, "at 19° from the normal to the ab plane": 5.5}, "electron_density_of_states_mass_mₑ": 1.9, "effective_density_of_conduction_states_at_300_K_per_cm3": 6.7e+19, "conduction_bottom_at": "Γ", "distance_to_the_next_conduction_band_eV": 0.03, "hole_mass_mₑ": 5.4, "hole_masses_by_direction_mₑ": {"at 5° from b": 2.7, "at 5° from the normal to the bc plane": 7.3, "normal to the ab plane": 19}, "hole_density_of_states_mass_mₑ": 5.8, "effective_density_of_valence_states_at_300_K_per_cm3": 3.5e+20, "valence_top_at": "zone-boundary point k = (0.5, 0, 0)", "distance_to_the_next_valence_band_eV": 0.0}, "ground_state": {"method": "r²SCAN+rVV10", "program": "dft", "energy_above_hull_meV_per_atom": 0, "magnetic_order": "none"}, "notes_on_the_results": {"on_the_method": {"known_error": "We have no test on crystals of molecules or on bands as narrow as its holes', whose masses depend strongly on the functional, and whose real carriers often hop as small polarons."}}, "run_times": {"this_property": ["r²SCAN+rVV10 single point with band energies, 5 runs (24 atoms, 18 k-points): from 17 s (bands at 51 k-points) to 75 s (bands at 320 k-points) on 16 vCPUs (AMD EPYC), summing to 3.4 min.", "BoltzTraP2, band interpolation and Boltzmann transport (24 atoms, 18 bands, 566 irreducible k-points): 10 s on 4 vCPUs (AMD EPYC).", "Together these used 54 vCPU-minutes."]}}